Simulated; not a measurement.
{"formula": "VRhIrPt", "space_group": "Pmmm", "property": "optical response and colour of a metal", "method": {"name": "r²SCAN", "program": "dft", "known_error": "In our tests on 21 metals, its reflectance near 633 nm missed the measured one by 4 percentage points in the median, but by 19 to 28 in copper, TiN and AuAl₂, and in an earlier test by 38 in VN."}, "notes": ["The spectrum is that of independent particles, without local fields or spin–orbit coupling. The free electrons' damping isn't calculated, but taken as 0.1 eV. The transitions between bands are smeared by 0.1 eV, and their lifetimes, which would smooth peaks and dips, are left out.", "A reflectance is a flat surface's at normal incidence, and the colour is that of its mirror reflection in daylight. They and ε are means over polarisations. The film is free-standing and has that mean ε, and the sunlight is AM1.5G. The sphere is far smaller than the wavelength, and a value for a range is a mean over photon energy.", "These are the figures of the magnetic order that is given, and can change much with that order. The plasma energy and colour can be far off if the moments are false.", "The lowest plasmon is taken as the first energy at which ε₁ rises through zero with an ε₂ under 2, or under 5 if that zero is sharp.", "The remaining notes are on the crystal's structure and ground state.", "r²SCAN can give a metal moments that are too large, or that the real one lacks, and can choose the wrong order."], "caution": "The crystal's structure or ground state is in some doubt; see the notes after the results.", "structure": {"cell": {"a": 3.77, "b": 3.82, "c": 3.881}, "sites": [["V", "1a", 0, 0, 0], ["Rh", "1d", 0.5, 0, 0.5], ["Ir", "1f", 0.5, 0.5, 0], ["Pt", "1g", 0, 0.5, 0.5]], "relaxed_in": "r²SCAN", "starting_structure": "a calculated one from the Alexandria database"}, "values": {"unscreened_plasma_energy_of_free_electrons_eV": 5.79, "least_unscreened_plasma_energy_over_polarisations_eV": 5.7, "polarisation_of_plasmon_and_onset": "none, as they are those of the mean ε", "lowest_plasmon_eV": null, "interband_onset_eV": null, "reflectance_percent": {"450 nm": 71, "550 nm": 70, "633 nm": 68, "650 nm": 68}, "permittivity_at_633_nm": {"ε1": -0.93, "ε2": 52}, "interband_ε2": {"0.5 eV": 63, "0.75 eV": 45, "1 eV": 50, "1.25 eV": 46, "1.5 eV": 45, "2 eV": 51, "3 eV": 27, "5 eV": 6.4}, "plasmonic_quality_−ε1/ε2_at_633_nm": 0.02, "colour_CIELAB": {"L*": 87, "a*": 0, "b*": -1, "C*": 1}, "sunlight_absorbed_by_an_opaque_piece_percent": 32, "daylight_through_a_10_nm_film_percent": 7, "width_of_hyperbolic_range_eV": 0.0, "absorption_of_a_small_sphere_in_water_um2_per_um3": {"400 to 700 nm": 6.3, "700 to 1350 nm": 2.7}, "mean_interband_ε2_from_800_to_2500_nm": 48}, "ground_state": {"method": "r²SCAN", "program": "dft", "energy_above_hull_meV_per_atom": 24, "magnetic_order": "ferromagnetic", "kind_of_order_is_decided_in_this_method": false}, "notes_on_the_results": {"notes": ["The free electrons' plasma energy is 5.79 eV (5.9 along a, 5.8 along b and 5.7 along c). The mean ε₁ first rises through zero at 0.91 eV, but with an ε₂ of 54 that is too damped to count as a plasmon. The mean ε has no plasmon up to 24 eV.", "Up to 8 eV, the mean ε₂ of the transitions between bands has a local peak of 56 at 1.8 eV. It is already over 1 at 0.3 eV, the lowest energy that is looked at, so no onset is given.", "At 633 nm, by axis, ε is 2.8 + 55i along a, −5.7 + 49i along b and 0.09 + 52i along c.", "The absorption of a small sphere of it in water has no strong, clear peak between 0.5 and 5 eV, but rises to 62 μm² per μm³ by 5 eV. The sphere's plasmon needs ε₁ near −3.5 and a small ε₂.", "From 1.76 eV to 2.04 eV, ε₁ is negative for one polarisation and positive for another, and that is the widest of several such stretches. But to count as hyperbolic it has to be larger in size than ε₂ in both, and no such range is 0.05 eV wide. Within that stretch it comes nearest at 1.87 eV, where ε is 6.7 + 56i along a, −6.1 + 53i along b and 3.5 + 55i along c.", "The remaining notes are on the crystal's structure and ground state.", "The magnetic order is undecided, since the lowest states are too close to rank with confidence."]}, "run_times": {"this_property": ["r²SCAN single point with independent-particle optics (4 atoms, 4,050 k-points, 2,025-point k-mesh for the optics, 75 bands, k·p interpolation between the k-points, spin-polarised): 40 s on 16 vCPUs (AMD EPYC)."]}}